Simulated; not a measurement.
{"formula": "HfIrGe", "space_group": "P-62m", "property": "Mössbauer parameters", "of": {"nucleus": "193Ir"}, "method": {"name": "r²SCAN", "program": "dft", "known_error": "These runs use's own PAW data, which differ from the ground state's."}, "notes": ["Spin–orbit coupling is left out, which can move the gradients at and beside Hf and Ir. In our tests it moved some heavy elements' by next to nothing, and Bi's in Bi₂Se₃ by over half."], "caution": "The crystal's structure or ground state is in some doubt; see the notes after the results.", "structure": {"cell": {"a": 6.99, "c": 3.609}, "sites": [["Hf", "3f", 0.3934, 0, 0], ["Ir", "1a", 0, 0, 0], ["Ir", "2d", "1/3", "2/3", 0.5], ["Ge", "3g", 0.7359, 0, 0.5]], "relaxed_in": "r²SCAN", "starting_structure": "a calculated one from the Open Quantum Materials Database"}, "values": {"sites": {"Ir1": {"isomer_shift_mm_per_s": 0.89, "quadrupole_splitting_mm_per_s": 1.9, "Vzz_1e21_V_per_m2": 12.3, "asymmetry": 0, "Vzz_axis": "along c"}, "Ir2": {"isomer_shift_mm_per_s": 0.96, "quadrupole_splitting_mm_per_s": 5.49, "Vzz_1e21_V_per_m2": 35.6, "asymmetry": 0, "Vzz_axis": "along c"}}, "mean_isomer_shift_mm_per_s": 0.94}, "ground_state": {"method": "r²SCAN", "program": "dft", "energy_above_hull_meV_per_atom": 15, "magnetic_order": "none"}, "notes_on_the_results": {"notes": ["The parameters are for atoms at rest. Velocities are for the γ ray of 73 keV. The splitting has the sign of eQVzz, for the ground level's tabulated quadrupole moment Q of +751 mb (Stone, IAEA, INDC(NDS)-0833, 2021). A site's number counts its element's sites in the structure's order.", "By Löwdin's projections in the DFT code, Ir1's d orbitals hold 7.96 electrons, and dxy + dx²−y² − (dxz + dyz)/2 − dz² is +0.02, with z along the axis of Vzz; Ir2's d orbitals hold 8.06 electrons, and dxy + dx²−y² − (dxz + dyz)/2 − dz² is +0.01, with z along the axis of Vzz. These counts move charge from anions to cations, so they compare only between sites with like neighbours, and to about 0.03 electron. A positive imbalance makes Vzz more positive, but uneven p orbitals, which aren't counted, often outweigh it.", "The isomer shift is against Ir metal, from the density at the nucleus by a straight line that is fitted to the measured shifts of 7 sites. So few sites make the known error itself unsure, and five of them are complex ions, which we calculated in salts of our own choice.", "The remaining notes are on the crystal's structure and ground state.", "The crystal lies 15 meV per atom above another structure of this formula, one from the Materials Project in space group Pnma."]}, "run_times": {"this_property": ["r²SCAN single point with electric field gradients (9 atoms, 3,312 k-points): 1.9 min on 4 vCPUs (Intel Xeon).", "r²SCAN single point with electric field gradients on a coarser k-mesh as a check (9 atoms, 1,458 k-points): 2.9 min on 4 vCPUs (Intel Xeon).", "r²SCAN single point (9 atoms, 686 k-points): 71 s on 4 vCPUs (Intel Xeon).", "Together these used 24 vCPU-minutes."]}}